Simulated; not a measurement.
{"material": "amorphous Ba₂In₂O₅ on 4H-SiC", "family": "amorphous insulators on GaN and silicon carbide", "design": {"channel": "4H-SiC", "host": "In", "guest": "Ba", "share": 0.5, "nitrogen": 0}, "what": "one periodic stack of amorphous Ba₂In₂O₅ and 4H-SiC(0001), with two interfaces", "formula": "Ba22In22C120H24O67Si120", "method": "Quenched from the melt with the learned potential PET-MAD, and partly relaxed in r²SCAN with the channel's inner planes held. The barriers use this stack's line-up, HSE06 edges for the channel, and dielectric-dependent PBE0 edges for the vibrating glass. The channel is two mirrored halves, whose backs are capped with hydrogen and face each other across a gap.", "check_against_measurements": {"summary": "Barriers for holes were compared with 18 photoemission values from three groups, mostly of simple oxides on GaN. A change of insulator within one group's values was 0.63 eV off, against 1.03 eV for predicting no change, but among the metal oxides alone it was hardly better than predicting no change. Barriers for electrons failed the same check (1.6 eV off, no better than no change), and oxynitrides, the interface's own dipole and the other properties are unchecked.", "properties": {"barrier for holes": {"bar": "missed, with an error in a change of 0.63 eV, where 0.5 was allowed and predicting no change gives 1.03", "least_change_taken_as_resolved": "0.65 eV"}}, "failed": {"barrier for electrons": "an error in a change of 1.63 eV, against a bar of 0.50 and 1.60 for predicting no change"}}, "caveats": ["The hybrid's gaps of these glasses can miss those of real films by about 2 eV either way. Silica's is 9.9 eV against a measured 8.9 (Afanas'ev and Stesmans, 2000), and MgO's barriers on GaN are 2.3 eV for holes and 0.1 for electrons, against a measured 1.2 and 2.8 (Supardan and colleagues, 2019)."], "caution": "Some of these results are doubtful; see the notes after them.", "quench_ps": 13.8, "barriers_ev": {"electrons": -0.597, "holes": 1.252}, "r2scan_gap_at_one_k_point_ev": 0.012, "largest_force_left_ev_angstrom": 0.19, "structure_from_learned_potential": {"lattice_angstrom": [[9.228, 5.328, 0.0], [-9.228, 5.328, 0.0], [0.0, 0.0, 51.136]], "sites_fractional": [["Si", 0.999, 0.5031, 0.5378], ["Si", 0.172, 0.8366, 0.5375], ["Si", 0.0047, 0.0035, 0.5351], ["Si", 0.1675, 0.3376, 0.5356], ["Si", 0.3342, 0.6694, 0.534], ["Si", 0.3364, 0.1725, 0.5374], ["Si", 0.5001, 0.5046, 0.5361], ["Si", 0.6674, 0.8372, 0.5348], ["Si", 0.5043, 0.0054, 0.537], ["Si", 0.6656, 0.3387, 0.5378], ["Si", 0.8348, 0.671, 0.538], ["Si", 0.8338, 0.1713, 0.535], ["C", 0.166, 0.6689, 0.5237], ["C", 0.3358, 0.0046, 0.5249], ["C", 0.1699, 0.1708, 0.5237], ["C", 0.3344, 0.5024, 0.523], ["C", 0.5017, 0.8381, 0.5232], ["C", 0.5003, 0.3375, 0.5242], ["C", 0.6687, 0.6699, 0.5241], ["C", 0.836, 0.0033, 0.5233], ["C", 0.667, 0.1723, 0.5239], ["C", 0.833, 0.5038, 0.5249], ["C", 0.0031, 0.8348, 0.5246], ["C", 0.0012, 0.3383, 0.5238], ["Si", 0.1658, 0.6669, 0.487], ["Si", 0.3336, 0.0008, 0.4875], ["Si", 0.1676, 0.1674, 0.4868], ["Si", 0.3334, 0.5, 0.4865], ["Si", 0.5003, 0.8346, 0.4865], ["Si", 0.5, 0.3338, 0.4872], ["Si", 0.6672, 0.6668, 0.487], ["Si", 0.8338, 0.0005, 0.4865], ["Si", 0.6663, 0.1679, 0.4871], ["Si", 0.8331, 0.5006, 0.4876], ["Si", 0.0005, 0.8329, 0.4873], ["Si", 0.0002, 0.3347, 0.4869], ["C", 0.1667, 0.5, 0.4745], ["C", 0.3333, 0.8333, 0.4745], ["C", 0.1667, 1.0, 0.4745], ["C", 0.3333, 0.3333, 0.4745], ["C", 0.5, 0.6667, 0.4745], ["C", 0.5, 0.1667, 0.4745], ["C", 0.6667, 0.5, 0.4745], ["C", 0.8333, 0.8333, 0.4745], ["C", 0.6667, 1.0, 0.4745], ["C", 0.8333, 0.3333, 0.4745], ["C", 0.0, 0.6667, 0.4745], ["C", 0.0, 0.1667, 0.4745], ["Si", 0.1667, 0.5, 0.4374], ["Si", 0.3333, 0.8333, 0.4374], ["Si", 0.1667, 1.0, 0.4374], ["Si", 0.3333, 0.3333, 0.4374], ["Si", 0.5, 0.6667, 0.4374], ["Si", 0.5, 0.1667, 0.4374], ["Si", 0.6667, 0.5, 0.4374], ["Si", 0.8333, 0.8333, 0.4374], ["Si", 0.6667, 1.0, 0.4374], ["Si", 0.8333, 0.3333, 0.4374], ["Si", 0.0, 0.6667, 0.4374], ["Si", 0.0, 0.1667, 0.4374], ["C", 0.1667, 0.6667, 0.4251], ["C", 0.3333, 0.0, 0.4251], ["C", 0.1667, 0.1667, 0.4251], ["C", 0.3333, 0.5, 0.4251], ["C", 0.5, 0.8333, 0.4251], ["C", 0.5, 0.3333, 0.4251], ["C", 0.6667, 0.6667, 0.4251], ["C", 0.8333, 0.0, 0.4251], ["C", 0.6667, 0.1667, 0.4251], ["C", 0.8333, 0.5, 0.4251], ["C", 0.0, 0.8333, 0.4251], ["C", 0.0, 0.3333, 0.4251], ["Si", 0.1667, 0.6667, 0.3882], ["Si", 0.3333, 0.0, 0.3882], ["Si", 0.1667, 0.1667, 0.3882], ["Si", 0.3333, 0.5, 0.3882], ["Si", 0.5, 0.8333, 0.3882], ["Si", 0.5, 0.3333, 0.3882], ["Si", 0.6667, 0.6667, 0.3882], ["Si", 0.8333, 0.0, 0.3882], ["Si", 0.6667, 0.1667, 0.3882], ["Si", 0.8333, 0.5, 0.3882], ["Si", 0.0, 0.8333, 0.3882], ["Si", 0.0, 0.3333, 0.3882], ["C", 1.0, 0.5, 0.376], ["C", 0.1667, 0.8333, 0.376], ["C", 0.0, 0.0, 0.376], ["C", 0.1667, 0.3333, 0.376], ["C", 0.3333, 0.6667, 0.376], ["C", 0.3333, 0.1667, 0.376], ["C", 0.5, 0.5, 0.376], ["C", 0.6667, 0.8333, 0.376], ["C", 0.5, 1.0, 0.376], ["C", 0.6667, 0.3333, 0.376], ["C", 0.8333, 0.6667, 0.376], ["C", 0.8333, 0.1667, 0.376], ["Si", 1.0, 0.5, 0.339], ["Si", 0.1667, 0.8333, 0.339], ["Si", 0.0, 0.0, 0.339], ["Si", 0.1667, 0.3333, 0.339], ["Si", 0.3333, 0.6667, 0.339], ["Si", 0.3333, 0.1667, 0.339], ["Si", 0.5, 0.5, 0.339], ["Si", 0.6667, 0.8333, 0.339], ["Si", 0.5, 1.0, 0.339], ["Si", 0.6667, 0.3333, 0.339], ["Si", 0.8333, 0.6667, 0.339], ["Si", 0.8333, 0.1667, 0.339], ["C", 0.1667, 0.6667, 0.3266], ["C", 0.3333, 0.0, 0.3266], ["C", 0.1667, 0.1667, 0.3266], ["C", 0.3333, 0.5, 0.3266], ["C", 0.5, 0.8333, 0.3266], ["C", 0.5, 0.3333, 0.3266], ["C", 0.6667, 0.6667, 0.3266], ["C", 0.8333, 0.0, 0.3266], ["C", 0.6667, 0.1667, 0.3266], ["C", 0.8333, 0.5, 0.3266], ["C", 0.0, 0.8333, 0.3266], ["C", 0.0, 0.3333, 0.3266], ["H", 0.1667, 0.6667, 0.3057], ["H", 0.3333, 0.0, 0.3057], ["H", 0.1667, 0.1667, 0.3057], ["H", 0.3333, 0.5, 0.3057], ["H", 0.5, 0.8333, 0.3057], ["H", 0.5, 0.3333, 0.3057], ["H", 0.6667, 0.6667, 0.3057], ["H", 0.8333, 0.0, 0.3057], ["H", 0.6667, 0.1667, 0.3057], ["H", 0.8333, 0.5, 0.3057], ["H", 0.0, 0.8333, 0.3057], ["H", 0.0, 0.3333, 0.3057], ["Si", 0.9971, 0.4992, 0.0085], ["Si", 0.1651, 0.835, 0.998], ["Si", 0.9975, 0.0033, 0.9981], ["Si", 0.1669, 0.3392, 0.9992], ["Si", 0.3381, 0.6693, 0.0001], ["Si", 0.3332, 0.166, 0.9982], ["Si", 0.5015, 0.5004, 0.9983], ["Si", 0.6677, 0.8352, 0.0013], ["Si", 0.5009, 0.9996, 0.9995], ["Si", 0.6663, 0.329, 0.9989], ["Si", 0.8326, 0.6686, 0.9979], ["Si", 0.8285, 0.1651, 0.9992], ["C", 0.1667, 0.6675, 0.0119], ["C", 0.3315, 0.9985, 0.0118], ["C", 0.1665, 0.1694, 0.0112], ["C", 0.3353, 0.5017, 0.0124], ["C", 0.5, 0.8342, 0.0134], ["C", 0.5002, 0.3332, 0.0114], ["C", 0.6669, 0.666, 0.0123], ["C", 0.834, 0.0026, 0.0129], ["C", 0.6653, 0.1656, 0.013], ["C", 0.8313, 0.5012, 0.0127], ["C", 0.9996, 0.8353, 0.0112], ["C", 0.9972, 0.3321, 0.0131], ["Si", 0.1679, 0.6683, 0.0497], ["Si", 0.3328, 0.0003, 0.0484], ["Si", 0.1671, 0.167, 0.0482], ["Si", 0.3347, 0.5002, 0.0488], ["Si", 0.5004, 0.8336, 0.0493], ["Si", 0.4994, 0.3328, 0.0483], ["Si", 0.6667, 0.6664, 0.0487], ["Si", 0.8335, 0.0003, 0.049], ["Si", 0.6658, 0.1658, 0.049], ["Si", 0.8316, 0.5003, 0.0498], ["Si", 1.0, 0.8346, 0.0482], ["Si", 0.9993, 0.3317, 0.05], ["C", 0.1667, 0.5, 0.0614], ["C", 0.3333, 0.8333, 0.0614], ["C", 0.1667, 1.0, 0.0614], ["C", 0.3333, 0.3333, 0.0614], ["C", 0.5, 0.6667, 0.0614], ["C", 0.5, 0.1667, 0.0614], ["C", 0.6667, 0.5, 0.0614], ["C", 0.8333, 0.8333, 0.0614], ["C", 0.6667, 1.0, 0.0614], ["C", 0.8333, 0.3333, 0.0614], ["C", 0.0, 0.6667, 0.0614], ["C", 0.0, 0.1667, 0.0614], ["Si", 0.1667, 0.5, 0.0985], ["Si", 0.3333, 0.8333, 0.0985], ["Si", 0.1667, 1.0, 0.0985], ["Si", 0.3333, 0.3333, 0.0985], ["Si", 0.5, 0.6667, 0.0985], ["Si", 0.5, 0.1667, 0.0985], ["Si", 0.6667, 0.5, 0.0985], ["Si", 0.8333, 0.8333, 0.0985], ["Si", 0.6667, 1.0, 0.0985], ["Si", 0.8333, 0.3333, 0.0985], ["Si", 0.0, 0.6667, 0.0985], ["Si", 0.0, 0.1667, 0.0985], ["C", 0.1667, 0.6667, 0.1108], ["C", 0.3333, 0.0, 0.1108], ["C", 0.1667, 0.1667, 0.1108], ["C", 0.3333, 0.5, 0.1108], ["C", 0.5, 0.8333, 0.1108], ["C", 0.5, 0.3333, 0.1108], ["C", 0.6667, 0.6667, 0.1108], ["C", 0.8333, 0.0, 0.1108], ["C", 0.6667, 0.1667, 0.1108], ["C", 0.8333, 0.5, 0.1108], ["C", 0.0, 0.8333, 0.1108], ["C", 0.0, 0.3333, 0.1108], ["Si", 0.1667, 0.6667, 0.1477], ["Si", 0.3333, 0.0, 0.1477], ["Si", 0.1667, 0.1667, 0.1477], ["Si", 0.3333, 0.5, 0.1477], ["Si", 0.5, 0.8333, 0.1477], ["Si", 0.5, 0.3333, 0.1477], ["Si", 0.6667, 0.6667, 0.1477], ["Si", 0.8333, 0.0, 0.1477], ["Si", 0.6667, 0.1667, 0.1477], ["Si", 0.8333, 0.5, 0.1477], ["Si", 0.0, 0.8333, 0.1477], ["Si", 0.0, 0.3333, 0.1477], ["C", 1.0, 0.5, 0.1599], ["C", 0.1667, 0.8333, 0.1599], ["C", 0.0, 0.0, 0.1599], ["C", 0.1667, 0.3333, 0.1599], ["C", 0.3333, 0.6667, 0.1599], ["C", 0.3333, 0.1667, 0.1599], ["C", 0.5, 0.5, 0.1599], ["C", 0.6667, 0.8333, 0.1599], ["C", 0.5, 1.0, 0.1599], ["C", 0.6667, 0.3333, 0.1599], ["C", 0.8333, 0.6667, 0.1599], ["C", 0.8333, 0.1667, 0.1599], ["Si", 1.0, 0.5, 0.197], ["Si", 0.1667, 0.8333, 0.197], ["Si", 0.0, 0.0, 0.197], ["Si", 0.1667, 0.3333, 0.197], ["Si", 0.3333, 0.6667, 0.197], ["Si", 0.3333, 0.1667, 0.197], ["Si", 0.5, 0.5, 0.197], ["Si", 0.6667, 0.8333, 0.197], ["Si", 0.5, 1.0, 0.197], ["Si", 0.6667, 0.3333, 0.197], ["Si", 0.8333, 0.6667, 0.197], ["Si", 0.8333, 0.1667, 0.197], ["C", 0.1667, 0.6667, 0.2093], ["C", 0.3333, 0.0, 0.2093], ["C", 0.1667, 0.1667, 0.2093], ["C", 0.3333, 0.5, 0.2093], ["C", 0.5, 0.8333, 0.2093], ["C", 0.5, 0.3333, 0.2093], ["C", 0.6667, 0.6667, 0.2093], ["C", 0.8333, 0.0, 0.2093], ["C", 0.6667, 0.1667, 0.2093], ["C", 0.8333, 0.5, 0.2093], ["C", 0.0, 0.8333, 0.2093], ["C", 0.0, 0.3333, 0.2093], ["H", 0.1667, 0.6667, 0.2302], ["H", 0.3333, 0.0, 0.2302], ["H", 0.1667, 0.1667, 0.2302], ["H", 0.3333, 0.5, 0.2302], ["H", 0.5, 0.8333, 0.2302], ["H", 0.5, 0.3333, 0.2302], ["H", 0.6667, 0.6667, 0.2302], ["H", 0.8333, 0.0, 0.2302], ["H", 0.6667, 0.1667, 0.2302], ["H", 0.8333, 0.5, 0.2302], ["H", 0.0, 0.8333, 0.2302], ["H", 0.0, 0.3333, 0.2302], ["In", 0.8063, 0.0119, 0.9423], ["In", 0.7097, 0.3133, 0.8274], ["O", 0.6542, 0.3411, 0.5697], ["O", 0.1829, 0.834, 0.5699], ["In", 0.9635, 0.3779, 0.7779], ["O", 0.4993, 0.5132, 0.5684], ["O", 0.2595, 0.1857, 0.8126], ["O", 0.6141, 0.6817, 0.8495], ["Ba", 0.9145, 0.2513, 0.8724], ["In", 0.9619, 0.9147, 0.6443], ["In", 0.1457, 0.5891, 0.8285], ["O", 0.2865, 0.9833, 0.6763], ["In", 0.3355, 0.0516, 0.6379], ["Ba", 0.7983, 0.4711, 0.7223], ["Ba", 0.8756, 0.11, 0.7025], ["O", 0.9868, 0.0053, 0.9667], ["O", 0.4535, 0.9596, 0.6249], ["O", 0.9278, 0.5967, 0.9137], ["In", 0.0225, 0.2633, 0.6477], ["O", 0.2455, 0.7482, 0.7297], ["O", 0.6408, 0.5367, 0.6197], ["O", 0.6676, 0.8386, 0.97], ["O", 0.0489, 0.7171, 0.8344], ["O", 0.3336, 0.5421, 0.9191], ["Ba", 0.4355, 0.5253, 0.6548], ["O", 0.1913, 0.4246, 0.8433], ["O", 0.3231, 0.4916, 0.7186], ["O", 0.5107, 0.7494, 0.7733], ["In", 0.0964, 0.2306, 0.8207], ["O", 0.507, 0.9983, 0.9683], ["In", 0.3607, 0.9986, 0.942], ["O", 0.0712, 0.1214, 0.6672], ["Ba", 0.459, 0.7133, 0.8799], ["O", 0.9948, 0.5055, 0.5696], ["O", 0.5961, 0.4654, 0.6918], ["O", 0.8093, 0.2017, 0.658], ["O", 0.5115, 0.0056, 0.5689], ["O", 0.5021, 0.5048, 0.9666], ["O", 0.9574, 0.1387, 0.9147], ["Ba", 0.3149, 0.9723, 0.8316], ["O", 0.788, 0.8772, 0.6188], ["In", 0.1551, 0.6702, 0.6519], ["Ba", 0.7015, 0.2036, 0.6047], ["Ba", 0.9801, 0.8303, 0.9305], ["O", 0.8483, 0.71, 0.7423], ["O", 0.1474, 0.0108, 0.6197], ["O", 0.6034, 0.957, 0.7127], ["In", 0.8472, 0.0143, 0.587], ["O", 0.0201, 0.6137, 0.6865], ["O", 0.012, 0.3903, 0.7304], ["In", 0.1675, 0.1719, 0.5935], ["In", 0.1779, 0.566, 0.7038], ["O", 0.9044, 0.0824, 0.836], ["O", 0.1844, 0.6433, 0.6119], ["Ba", 0.4537, 0.5009, 0.8165], ["O", 0.3393, 0.1847, 0.5698], ["O", 0.7735, 0.365, 0.7681], ["O", 0.3448, 0.7409, 0.6771], ["Ba", 0.6495, 0.8978, 0.8185], ["In", 0.3951, 0.9235, 0.7052], ["Ba", 0.2188, 0.2612, 0.9316], ["In", 0.166, 0.334, 0.7414], ["O", 0.7334, 0.3439, 0.8678], ["O", 0.1571, 0.4666, 0.6629], ["O", 0.6639, 0.8242, 0.9193], ["O", 0.131, 0.5881, 0.7858], ["O", 0.3941, 0.0892, 0.7302], ["In", 0.5011, 0.3581, 0.5954], ["In", 0.5013, 0.677, 0.9449], ["O", 0.9892, 0.713, 0.6332], ["O", 0.9324, 0.3845, 0.8192], ["O", 0.9906, 0.1883, 0.6104], ["O", 0.0125, 0.0089, 0.5673], ["In", 0.3161, 0.7424, 0.7677], ["Ba", 0.5749, 0.0929, 0.7633], ["O", 0.8318, 0.6574, 0.9669], ["O", 0.4661, 0.6921, 0.6136], ["O", 0.1644, 0.8239, 0.9664], ["Ba", 0.3438, 0.2351, 0.697], ["O", 0.36, 0.7558, 0.837], ["In", 0.2709, 0.5126, 0.5949], ["O", 0.8346, 0.1727, 0.9683], ["Ba", 0.0325, 0.8566, 0.7061], ["O", 0.8228, 0.8422, 0.6774], ["O", 0.3195, 0.923, 0.7833], ["O", 0.3096, 0.3623, 0.615], ["Ba", 0.1913, 0.0482, 0.7687], ["O", 0.5873, 0.1034, 0.8163], ["Ba", 0.6767, 0.4433, 0.9298], ["In", 0.0101, 0.6766, 0.5927], ["O", 0.8282, 0.1678, 0.5665], ["O", 0.1726, 0.3402, 0.5675], ["Ba", 0.1075, 0.5467, 0.9398], ["O", 0.331, 0.1596, 0.9667], ["O", 0.8361, 0.6805, 0.5705], ["O", 0.6842, 0.3331, 0.9684], ["O", 0.0851, 0.2743, 0.7793], ["Ba", 0.8939, 0.6412, 0.7895], ["Ba", 0.8189, 0.6195, 0.8626], ["Ba", 0.7582, 0.4722, 0.6554], ["O", 0.3388, 0.6786, 0.9689], ["Ba", 0.6026, 0.7014, 0.7264], ["O", 0.154, 0.3591, 0.9687], ["Ba", 0.6138, 0.9085, 0.6543], ["In", 0.6488, 0.6889, 0.5949], ["O", 0.6716, 0.8432, 0.5671], ["In", 0.3753, 0.8308, 0.5926], ["O", 0.3389, 0.6691, 0.5657], ["O", 0.1101, 0.1323, 0.7282], ["O", 0.5079, 0.2538, 0.6306], ["O", 0.682, 0.4856, 0.8178]]}, "structure_after_r2scan": {"lattice_angstrom": [[9.228, 5.328, 0.0], [-9.228, 5.328, 0.0], [0.0, 0.0, 51.136]], "sites_fractional": [["Si", 0.9995, 0.5013, 0.5377], ["Si", 0.1721, 0.8361, 0.5369], ["Si", 0.0031, 0.0016, 0.535], ["Si", 0.1673, 0.3353, 0.5357], ["Si", 0.3333, 0.6668, 0.5339], ["Si", 0.3357, 0.17, 0.5368], ["Si", 0.5003, 0.5021, 0.5361], ["Si", 0.6664, 0.8348, 0.5352], ["Si", 0.5032, 0.0034, 0.5369], ["Si", 0.6654, 0.3356, 0.5376], ["Si", 0.8364, 0.6697, 0.5376], ["Si", 0.8323, 0.1688, 0.5356], ["C", 0.1653, 0.6665, 0.5235], ["C", 0.3356, 0.003, 0.5242], ["C", 0.1683, 0.1682, 0.5235], ["C", 0.3337, 0.4998, 0.5229], ["C", 0.5005, 0.8352, 0.5232], ["C", 0.4999, 0.3352, 0.5239], ["C", 0.6683, 0.668, 0.5241], ["C", 0.834, 0.0009, 0.5234], ["C", 0.6664, 0.1697, 0.5237], ["C", 0.8326, 0.5012, 0.5247], ["C", 0.0023, 0.8337, 0.5241], ["C", 0.9998, 0.3351, 0.524], ["Si", 0.166, 0.6667, 0.4869], ["Si", 0.3341, 0.0009, 0.4872], ["Si", 0.1676, 0.1673, 0.4868], ["Si", 0.3336, 0.4998, 0.4865], ["Si", 0.5005, 0.8344, 0.4866], ["Si", 0.5003, 0.3337, 0.4871], ["Si", 0.6675, 0.6669, 0.4871], ["Si", 0.8337, 0.0004, 0.4867], ["Si", 0.6666, 0.1678, 0.4871], ["Si", 0.8335, 0.5004, 0.4875], ["Si", 0.0007, 0.8331, 0.4871], ["Si", 0.0002, 0.3344, 0.4871], ["C", 0.1667, 0.5, 0.4745], ["C", 0.3333, 0.8333, 0.4745], ["C", 0.1667, 1.0, 0.4745], ["C", 0.3333, 0.3333, 0.4745], ["C", 0.5, 0.6667, 0.4745], ["C", 0.5, 0.1667, 0.4745], ["C", 0.6667, 0.5, 0.4745], ["C", 0.8333, 0.8333, 0.4745], ["C", 0.6667, 1.0, 0.4745], ["C", 0.8333, 0.3333, 0.4745], ["C", 0.0, 0.6667, 0.4745], ["C", 0.0, 0.1667, 0.4745], ["Si", 0.1667, 0.5, 0.4374], ["Si", 0.3333, 0.8333, 0.4374], ["Si", 0.1667, 1.0, 0.4374], ["Si", 0.3333, 0.3333, 0.4374], ["Si", 0.5, 0.6667, 0.4374], ["Si", 0.5, 0.1667, 0.4374], ["Si", 0.6667, 0.5, 0.4374], ["Si", 0.8333, 0.8333, 0.4374], ["Si", 0.6667, 1.0, 0.4374], ["Si", 0.8333, 0.3333, 0.4374], ["Si", 0.0, 0.6667, 0.4374], ["Si", 0.0, 0.1667, 0.4374], ["C", 0.1667, 0.6667, 0.4251], ["C", 0.3333, 0.0, 0.4251], ["C", 0.1667, 0.1667, 0.4251], ["C", 0.3333, 0.5, 0.4251], ["C", 0.5, 0.8333, 0.4251], ["C", 0.5, 0.3333, 0.4251], ["C", 0.6667, 0.6667, 0.4251], ["C", 0.8333, 0.0, 0.4251], ["C", 0.6667, 0.1667, 0.4251], ["C", 0.8333, 0.5, 0.4251], ["C", 0.0, 0.8333, 0.4251], ["C", 0.0, 0.3333, 0.4251], ["Si", 0.1667, 0.6667, 0.3882], ["Si", 0.3333, 0.0, 0.3882], ["Si", 0.1667, 0.1667, 0.3882], ["Si", 0.3333, 0.5, 0.3882], ["Si", 0.5, 0.8333, 0.3882], ["Si", 0.5, 0.3333, 0.3882], ["Si", 0.6667, 0.6667, 0.3882], ["Si", 0.8333, 0.0, 0.3882], ["Si", 0.6667, 0.1667, 0.3882], ["Si", 0.8333, 0.5, 0.3882], ["Si", 0.0, 0.8333, 0.3882], ["Si", 0.0, 0.3333, 0.3882], ["C", 1.0, 0.5, 0.376], ["C", 0.1667, 0.8333, 0.376], ["C", 0.0, 0.0, 0.376], ["C", 0.1667, 0.3333, 0.376], ["C", 0.3333, 0.6667, 0.376], ["C", 0.3333, 0.1667, 0.376], ["C", 0.5, 0.5, 0.376], ["C", 0.6667, 0.8333, 0.376], ["C", 0.5, 1.0, 0.376], ["C", 0.6667, 0.3333, 0.376], ["C", 0.8333, 0.6667, 0.376], ["C", 0.8333, 0.1667, 0.376], ["Si", 1.0, 0.5, 0.339], ["Si", 0.1667, 0.8333, 0.339], ["Si", 0.0, 0.0, 0.339], ["Si", 0.1667, 0.3333, 0.339], ["Si", 0.3333, 0.6667, 0.339], ["Si", 0.3333, 0.1667, 0.339], ["Si", 0.5, 0.5, 0.339], ["Si", 0.6667, 0.8333, 0.339], ["Si", 0.5, 1.0, 0.339], ["Si", 0.6667, 0.3333, 0.339], ["Si", 0.8333, 0.6667, 0.339], ["Si", 0.8333, 0.1667, 0.339], ["C", 0.1667, 0.6667, 0.3266], ["C", 0.3333, 0.0, 0.3266], ["C", 0.1667, 0.1667, 0.3266], ["C", 0.3333, 0.5, 0.3266], ["C", 0.5, 0.8333, 0.3266], ["C", 0.5, 0.3333, 0.3266], ["C", 0.6667, 0.6667, 0.3266], ["C", 0.8333, 0.0, 0.3266], ["C", 0.6667, 0.1667, 0.3266], ["C", 0.8333, 0.5, 0.3266], ["C", 0.0, 0.8333, 0.3266], ["C", 0.0, 0.3333, 0.3266], ["H", 0.1667, 0.6667, 0.3057], ["H", 0.3333, 0.0, 0.3057], ["H", 0.1667, 0.1667, 0.3057], ["H", 0.3333, 0.5, 0.3057], ["H", 0.5, 0.8333, 0.3057], ["H", 0.5, 0.3333, 0.3057], ["H", 0.6667, 0.6667, 0.3057], ["H", 0.8333, 0.0, 0.3057], ["H", 0.6667, 0.1667, 0.3057], ["H", 0.8333, 0.5, 0.3057], ["H", 0.0, 0.8333, 0.3057], ["H", 0.0, 0.3333, 0.3057], ["Si", 0.9967, 0.499, 0.008], ["Si", 0.1642, 0.8345, 0.9983], ["Si", 0.9976, 0.0027, 0.998], ["Si", 0.1664, 0.339, 0.9991], ["Si", 0.3354, 0.6687, 0.0], ["Si", 0.3338, 0.1669, 0.9984], ["Si", 0.5, 0.5011, 0.9985], ["Si", 0.6668, 0.8341, 0.0011], ["Si", 0.5018, 0.9993, 0.9994], ["Si", 0.6671, 0.3298, 0.9991], ["Si", 0.832, 0.6678, 0.9981], ["Si", 0.8301, 0.1664, 0.9989], ["C", 0.1655, 0.6678, 0.012], ["C", 0.3315, 0.9986, 0.0115], ["C", 0.1657, 0.1688, 0.0109], ["C", 0.3338, 0.5012, 0.0122], ["C", 0.4989, 0.8331, 0.0131], ["C", 0.4996, 0.3331, 0.0113], ["C", 0.6659, 0.6652, 0.0122], ["C", 0.8327, 0.0016, 0.0125], ["C", 0.6651, 0.1645, 0.0128], ["C", 0.8305, 0.5005, 0.0126], ["C", 0.9982, 0.8345, 0.0112], ["C", 0.9967, 0.3318, 0.0128], ["Si", 0.1674, 0.6678, 0.0497], ["Si", 0.3331, 0.0003, 0.0485], ["Si", 0.1672, 0.1671, 0.0482], ["Si", 0.3345, 0.5003, 0.0488], ["Si", 0.5004, 0.8334, 0.0493], ["Si", 0.4997, 0.3332, 0.0484], ["Si", 0.6668, 0.6665, 0.0488], ["Si", 0.8336, 0.0005, 0.0489], ["Si", 0.6663, 0.1659, 0.049], ["Si", 0.832, 0.5003, 0.0498], ["Si", 0.9999, 0.8344, 0.0483], ["Si", 0.9993, 0.332, 0.0499], ["C", 0.1667, 0.5, 0.0614], ["C", 0.3333, 0.8333, 0.0614], ["C", 0.1667, 1.0, 0.0614], ["C", 0.3333, 0.3333, 0.0614], ["C", 0.5, 0.6667, 0.0614], ["C", 0.5, 0.1667, 0.0614], ["C", 0.6667, 0.5, 0.0614], ["C", 0.8333, 0.8333, 0.0614], ["C", 0.6667, 1.0, 0.0614], ["C", 0.8333, 0.3333, 0.0614], ["C", 0.0, 0.6667, 0.0614], ["C", 0.0, 0.1667, 0.0614], ["Si", 0.1667, 0.5, 0.0985], ["Si", 0.3333, 0.8333, 0.0985], ["Si", 0.1667, 1.0, 0.0985], ["Si", 0.3333, 0.3333, 0.0985], ["Si", 0.5, 0.6667, 0.0985], ["Si", 0.5, 0.1667, 0.0985], ["Si", 0.6667, 0.5, 0.0985], ["Si", 0.8333, 0.8333, 0.0985], ["Si", 0.6667, 1.0, 0.0985], ["Si", 0.8333, 0.3333, 0.0985], ["Si", 0.0, 0.6667, 0.0985], ["Si", 0.0, 0.1667, 0.0985], ["C", 0.1667, 0.6667, 0.1108], ["C", 0.3333, 0.0, 0.1108], ["C", 0.1667, 0.1667, 0.1108], ["C", 0.3333, 0.5, 0.1108], ["C", 0.5, 0.8333, 0.1108], ["C", 0.5, 0.3333, 0.1108], ["C", 0.6667, 0.6667, 0.1108], ["C", 0.8333, 0.0, 0.1108], ["C", 0.6667, 0.1667, 0.1108], ["C", 0.8333, 0.5, 0.1108], ["C", 0.0, 0.8333, 0.1108], ["C", 0.0, 0.3333, 0.1108], ["Si", 0.1667, 0.6667, 0.1477], ["Si", 0.3333, 0.0, 0.1477], ["Si", 0.1667, 0.1667, 0.1477], ["Si", 0.3333, 0.5, 0.1477], ["Si", 0.5, 0.8333, 0.1477], ["Si", 0.5, 0.3333, 0.1477], ["Si", 0.6667, 0.6667, 0.1477], ["Si", 0.8333, 0.0, 0.1477], ["Si", 0.6667, 0.1667, 0.1477], ["Si", 0.8333, 0.5, 0.1477], ["Si", 0.0, 0.8333, 0.1477], ["Si", 0.0, 0.3333, 0.1477], ["C", 1.0, 0.5, 0.1599], ["C", 0.1667, 0.8333, 0.1599], ["C", 0.0, 0.0, 0.1599], ["C", 0.1667, 0.3333, 0.1599], ["C", 0.3333, 0.6667, 0.1599], ["C", 0.3333, 0.1667, 0.1599], ["C", 0.5, 0.5, 0.1599], ["C", 0.6667, 0.8333, 0.1599], ["C", 0.5, 1.0, 0.1599], ["C", 0.6667, 0.3333, 0.1599], ["C", 0.8333, 0.6667, 0.1599], ["C", 0.8333, 0.1667, 0.1599], ["Si", 1.0, 0.5, 0.197], ["Si", 0.1667, 0.8333, 0.197], ["Si", 0.0, 0.0, 0.197], ["Si", 0.1667, 0.3333, 0.197], ["Si", 0.3333, 0.6667, 0.197], ["Si", 0.3333, 0.1667, 0.197], ["Si", 0.5, 0.5, 0.197], ["Si", 0.6667, 0.8333, 0.197], ["Si", 0.5, 1.0, 0.197], ["Si", 0.6667, 0.3333, 0.197], ["Si", 0.8333, 0.6667, 0.197], ["Si", 0.8333, 0.1667, 0.197], ["C", 0.1667, 0.6667, 0.2093], ["C", 0.3333, 0.0, 0.2093], ["C", 0.1667, 0.1667, 0.2093], ["C", 0.3333, 0.5, 0.2093], ["C", 0.5, 0.8333, 0.2093], ["C", 0.5, 0.3333, 0.2093], ["C", 0.6667, 0.6667, 0.2093], ["C", 0.8333, 0.0, 0.2093], ["C", 0.6667, 0.1667, 0.2093], ["C", 0.8333, 0.5, 0.2093], ["C", 0.0, 0.8333, 0.2093], ["C", 0.0, 0.3333, 0.2093], ["H", 0.1667, 0.6667, 0.2302], ["H", 0.3333, 0.0, 0.2302], ["H", 0.1667, 0.1667, 0.2302], ["H", 0.3333, 0.5, 0.2302], ["H", 0.5, 0.8333, 0.2302], ["H", 0.5, 0.3333, 0.2302], ["H", 0.6667, 0.6667, 0.2302], ["H", 0.8333, 0.0, 0.2302], ["H", 0.6667, 0.1667, 0.2302], ["H", 0.8333, 0.5, 0.2302], ["H", 0.0, 0.8333, 0.2302], ["H", 0.0, 0.3333, 0.2302], ["In", 0.8016, 0.0046, 0.943], ["In", 0.6926, 0.2449, 0.8239], ["O", 0.6534, 0.3337, 0.5693], ["O", 0.1837, 0.8367, 0.5685], ["In", 0.9526, 0.3108, 0.7755], ["O", 0.5002, 0.5068, 0.5682], ["O", 0.2549, 0.1301, 0.8147], ["O", 0.6058, 0.6144, 0.8537], ["Ba", 0.898, 0.1802, 0.87], ["In", 0.978, 0.8908, 0.6441], ["In", 0.1328, 0.5156, 0.8265], ["O", 0.2661, 0.9088, 0.669], ["In", 0.3456, 0.0265, 0.6336], ["Ba", 0.7733, 0.3929, 0.7195], ["Ba", 0.8756, 0.052, 0.7026], ["O", 0.9863, 0.0028, 0.9664], ["O", 0.4971, 0.969, 0.6234], ["O", 0.9141, 0.5864, 0.9122], ["In", 0.0161, 0.2338, 0.6488], ["O", 0.2397, 0.6986, 0.7266], ["O", 0.6496, 0.52, 0.6176], ["O", 0.6652, 0.8335, 0.9697], ["O", 0.042, 0.6467, 0.8328], ["O", 0.3277, 0.5365, 0.9187], ["Ba", 0.4206, 0.4965, 0.6551], ["O", 0.1635, 0.3469, 0.8418], ["O", 0.3107, 0.4411, 0.7153], ["O", 0.5075, 0.7345, 0.769], ["In", 0.0789, 0.1582, 0.8185], ["O", 0.5075, 0.9961, 0.968], ["In", 0.3522, 0.9954, 0.9451], ["O", 0.072, 0.092, 0.6662], ["Ba", 0.4659, 0.6901, 0.8799], ["O", 0.996, 0.5016, 0.5695], ["O", 0.5738, 0.4281, 0.6931], ["O", 0.8049, 0.1565, 0.6599], ["O", 0.511, 0.0028, 0.5684], ["O", 0.4984, 0.5051, 0.9666], ["O", 0.9557, 0.1055, 0.9141], ["Ba", 0.2921, 0.8973, 0.8292], ["O", 0.8047, 0.8647, 0.6182], ["In", 0.1662, 0.6719, 0.6523], ["Ba", 0.7283, 0.2296, 0.6069], ["Ba", 0.9755, 0.827, 0.9301], ["O", 0.8269, 0.6306, 0.7401], ["O", 0.156, 0.9968, 0.6176], ["O", 0.605, 0.9032, 0.7096], ["In", 0.8424, 0.0086, 0.588], ["O", 0.017, 0.5783, 0.6849], ["O", 0.0024, 0.3302, 0.7261], ["In", 0.1651, 0.1608, 0.5932], ["In", 0.1648, 0.515, 0.7008], ["O", 0.8837, 0.0075, 0.8316], ["O", 0.206, 0.6533, 0.6118], ["Ba", 0.4374, 0.4283, 0.8233], ["O", 0.337, 0.1794, 0.569], ["O", 0.7621, 0.2891, 0.7638], ["O", 0.3522, 0.7001, 0.6751], ["Ba", 0.6287, 0.8239, 0.8168], ["In", 0.3967, 0.8707, 0.7022], ["Ba", 0.2144, 0.255, 0.9325], ["In", 0.1594, 0.283, 0.7385], ["O", 0.7263, 0.2756, 0.8637], ["O", 0.154, 0.4415, 0.6601], ["O", 0.6506, 0.8225, 0.9187], ["O", 0.1245, 0.5181, 0.7831], ["O", 0.4111, 0.0456, 0.7241], ["In", 0.4975, 0.3449, 0.595], ["In", 0.4916, 0.6767, 0.9453], ["O", 0.9961, 0.7002, 0.6318], ["O", 0.9154, 0.3189, 0.8154], ["O", 0.9919, 0.1854, 0.6101], ["O", 0.0066, 0.0053, 0.5671], ["In", 0.2966, 0.6894, 0.7657], ["Ba", 0.5725, 0.0175, 0.7604], ["O", 0.8303, 0.6554, 0.9669], ["O", 0.4781, 0.6792, 0.6126], ["O", 0.1622, 0.8259, 0.9663], ["Ba", 0.3374, 0.1826, 0.6919], ["O", 0.3518, 0.6801, 0.8325], ["In", 0.2731, 0.505, 0.5949], ["O", 0.8354, 0.1726, 0.9676], ["Ba", 0.0359, 0.8, 0.7113], ["O", 0.8388, 0.7866, 0.6762], ["O", 0.272, 0.8578, 0.7795], ["O", 0.3105, 0.3516, 0.6137], ["Ba", 0.2602, 0.067, 0.7671], ["O", 0.5677, 0.0335, 0.812], ["Ba", 0.6638, 0.4526, 0.9333], ["In", 0.0267, 0.6801, 0.5919], ["O", 0.8234, 0.1621, 0.5671], ["O", 0.1716, 0.3344, 0.5674], ["Ba", 0.0933, 0.5331, 0.9403], ["O", 0.3325, 0.1609, 0.9665], ["O", 0.8413, 0.6781, 0.5699], ["O", 0.6832, 0.3296, 0.9684], ["O", 0.0793, 0.2108, 0.7764], ["Ba", 0.8876, 0.5805, 0.7879], ["Ba", 0.816, 0.5511, 0.8629], ["Ba", 0.7652, 0.5062, 0.658], ["O", 0.3299, 0.6768, 0.9686], ["Ba", 0.5927, 0.6422, 0.7246], ["O", 0.1529, 0.357, 0.9684], ["Ba", 0.6251, 0.8808, 0.6535], ["In", 0.6627, 0.6785, 0.5939], ["O", 0.667, 0.8369, 0.5676], ["In", 0.413, 0.8252, 0.593], ["O", 0.3356, 0.6611, 0.5655], ["O", 0.121, 0.0835, 0.7267], ["O", 0.4983, 0.2403, 0.6311], ["O", 0.6644, 0.4167, 0.8134]]}, "definitions": "The barrier for holes is the channel's valence edge less the insulator's, and that for electrons is the insulator's conduction edge less the channel's. By our own rule, the glass's valence edge passes over one filled level for every 20 anions, which in oxides usually puts it 0.2 to 0.7 eV under the highest, and with nitrogen can put it further. Its conduction edge passes over up to as many empty levels that are spread over fewer than ten atoms.", "notes_on_the_results": {"known_limit": "Against 12 measured cases on GaN and SiC, ten of this method's conduction edges were within about 0.8 eV, as often high as low. MgO's was about 3 eV too low, and that of an oxide of Al and Ti 1.5 eV too high. So a change in the barrier for electrons between insulators was no better than predicting none. "}, "run_times": ["r²SCAN and HSE06 on the channel's crystal (8 atoms): 8 s on 16 vCPUs (Intel Xeon).", "melt, quench and vibrations of the glass with PET-MAD, 6 runs (99 atoms): 1,519 to 2,910 s each on 4 vCPUs (AMD EPYC).", "r²SCAN relaxation of the glass in the DFT code, 6 runs (99 atoms): 321 to 1,071 s each on 16 vCPUs (AMD EPYC, Intel Xeon).", "levels of the glass in the DFT code, once with HSE06 and twice with dielectric-dependent PBE0, 6 runs (99 atoms): 305 to 490 s each on 16 vCPUs (AMD EPYC).", "melt and quench of the insulator on the channel with PET-MAD, 10 runs (279 atoms): 739 to 1,458 s each on 16 vCPUs (AMD EPYC, Intel Xeon).", "r²SCAN relaxation of the stack in the DFT code, 10 runs (375 atoms): 306 to 617 s each on 16 vCPUs (AMD EPYC, Intel Xeon)."]}